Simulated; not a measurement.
{"formula": "Rb5Fe3O6", "space_group": "I-42d", "property": "piezoelectric response", "method": {"name": "r²SCAN+U (U = 2.5 eV on Fe), from the Berry phases and stresses of strained cells, the Born charges and the vibrations at Γ, at 0 K, with those charges from Berry phases, and with the electronic permittivity in HSE06, in its magnetic order", "program": "dft", "known_error": "In our tests of r²SCAN on three crystals like wurtzite, d₃₃ was 2 to 20% from the measured one, and a soft crystal's coefficients, or those whose electrons' and atoms' parts largely cancel, can be much further off; none of those tests was on a magnet."}, "notes": ["Perturbation theory here doesn't take r²SCAN with spin, so the electronic permittivity, on which k² and g rest in part, is HSE06's. In our tests HSE06's electronic permittivity was 5% below the measured one in MnO, and 7 to 25% below PBEsol+U's in four oxides.", "The coefficients are the independent ones of one domain, in Voigt's notation, with x along a and y in the plane of a and b. e is for a held strain, and d for a free crystal. Both change sign in the inverted crystal.", "The remaining notes are on the crystal's structure and ground state.", "In our tests on oxides, the gap in r²SCAN with a U missed measured ones by 0.5 eV on average, and was about as often too wide as too narrow.", "r²SCAN+U can choose the wrong magnetic order, or give one to a crystal that really has none."], "caution": "Some of these results are doubtful; see the notes after them.", "values": {"largest_longitudinal_e_C_per_m2": 0.03, "largest_longitudinal_d_pC_per_N": null, "largest_shear_d_pC_per_N": 3.2, "size_of_hydrostatic_d_pC_per_N": 0.0, "largest_longitudinal_g_mV_m_per_N": null, "largest_thickness_coupling_k2_percent": 0.0, "largest_shear_thickness_coupling_k2_percent": 0.1, "largest_clamped_film_e31f_C_per_m2": 0.1, "largest_harvesting_figure_GPa": 0.12, "e_C_per_m2": {"e14": -0.01, "e36": 0.1}, "d_pC_per_N": null, "elastic_constants_GPa": {"C11": 61.8, "C12": 46.9, "C13": 32.5, "C33": 48.2, "C44": 12.1, "C66": 30.6}}, "structure": {"cell": {"a": 8.668, "c": 14.775}, "sites": [["Rb", "4a", 0, 0, 0], ["Rb", "8c", 0, 0, 0.2446], ["Rb", "8d", 0.2856, 0.25, 0.125], ["Fe", "4b", 0, 0, 0.5], ["Fe", "8d", 0.7591, 0.25, 0.125], ["O", "8d", 0.971, 0.25, 0.125], ["O", "16e", 0.0777, 0.1581, 0.4253]], "relaxed_in": "r²SCAN+U (U = 2.5 eV on Fe)", "starting_structure": "a calculated one from the Materials Project"}, "ground_state": {"method": "r²SCAN+U", "program": "dft", "energy_above_hull_meV_per_atom": 3, "magnetic_order": "ferrimagnetic"}, "notes_on_the_results": {"notes": ["Strain coefficients, for a free crystal, as calculated but too unsure to count: d₁₄ = −0.6 and d₃₆ = 3.2 pC/N.", "The longitudinal e is largest in size along (x, y, z) = (0.58, 0.58, 0.58), at +0.03 C/m². Of that, +0.04 comes from the electrons with the atoms held, and −0.01 from the atoms' shifts.", "A plate's most nearly longitudinal thickness vibration has a coupling k² of under 0.1%, however the plate is cut. A shear thickness vibration's k² is up to 0.1%, with the normal along (x, y, z) = (0.60, 0.00, 0.80). Its motion is along (x, y, z) = (0.00, 1.00, 0.00), with an e of 0.04 C/m² in size and a stiffness at zero field of 18.8 GPa. The static permittivity along that normal is 10.0.", "In a film that its substrate holds in the plane, the transverse coefficient e₃₁,f, which is the charge on its faces for a stretch in the plane, is up to 0.10 C/m² in size, with the film's normal along c. With that normal, e₃₁,f is −0.10 C/m² for a stretch along (x, y, z) = (0.71, −0.71, 0.00), against +0.10 for one across that. Of the −0.10, −0.01 comes from the electrons with the atoms held, and −0.09 from the atoms' shifts, to which the vibration at 76 cm⁻¹ (86% Rb, by kinetic energy) gives −0.11. The harvesting figure e₃₁,f²/ε is up to 0.12 GPa, with the normal along c, where the film's relative permittivity is 9.2.", "The strain coefficients d are too unsure to count one by one, since together they would change by more than a quarter with C₁₁, C₂₂, … C₆₆ each 1 GPa stiffer and the vibrations stiffer by their likely error. Most of that change comes from the vibrations, the lowest of which is at 35 cm⁻¹. So stiffened, the largest longitudinal d would be 0.9 pC/N and a plate's largest voltage coefficient g would be 10.5 mV m/N. The largest shear coefficient is less sensitive, and is 3.2 pC/N in size, with the field along c. The crystal isn't polar, so an equal pressure on all sides gives no polarisation.", "Those oversensitive figures came out as follows: the largest longitudinal d 0.4 pC/N and a plate's largest g 3.9 mV m/N.", "A comparison in PBEsol, with a U of 3.5 eV on Fe, on the crystal relaxed again, gave no result. A small error in the forces would change the coefficients e by more than a quarter, mostly through the vibration at 31 cm⁻¹. That vibration's kinetic energy is 84% Rb and 10% O. That relaxation, and any run in PBEsol with phonons or Berry phases, count in this record's times, but not in its values.", "The remaining notes are on the crystal's structure and ground state.", "The lowest calculated mixture of competing phases rests on the fitted energy of Fe, with which that metal's compounds are usually off by 0.1 eV for each of its atoms, and seldom by over 0.3. Alloys and other metal-rich compounds of Fe are left out in r²SCAN+U, and one of them might lower the mixture."]}, "run_times": {"this_property": ["r²SCAN+U finite-difference Γ-point phonons with their ground state (28 atoms, 3×3×3 k-mesh, spin-polarised): 5.6 min on 16 vCPUs (AMD EPYC).", "r²SCAN+U single point with Berry-phase polarisation, 27 runs (28 atoms, spin-polarised): from 39 s to 3.4 min (both of those: 4×4×4 k-mesh) on 16 vCPUs, summing to 38 min.", "r²SCAN+U single point with Berry-phase polarisation (28 atoms, 3×3×3 k-mesh, spin-polarised): 89 s on 4 vCPUs (Intel Xeon).", "HSE06 single point (28 atoms, 2×2×2 k-mesh, spin-polarised): 6.0 min on 16 vCPUs (Intel Xeon).", "HSE06 DFPT permittivity and Born charges with their ground state (28 atoms, 2×2×2 k-mesh, further k-points of its own for the field's response, spin-polarised): 4.9 min on 32 vCPUs (AMD EPYC).", "PBEsol+U single point, 2 runs (28 atoms, 16 k-points, spin-polarised): 37 to 39 s each on 4 vCPUs (Intel Xeon).", "PBEsol+U single point (28 atoms, 75 k-points, spin-polarised): 49 s on 16 vCPUs (Intel Xeon).", "PBEsol+U search for the lowest filling of the orbitals (28 atoms, 9 k-points, spin-polarised, light settings): 52 s on 4 vCPUs (Intel Xeon).", "PBEsol+U relaxation (28 atoms, 16 k-points, spin-polarised, 6 steps): 13 s on 16 vCPUs (AMD EPYC).", "PBEsol+U single point with band energies, 3 runs (28 atoms, 75 k-points, spin-polarised): from 19 s (bands at 11 k-points) to 68 s (bands at 14 k-points) on 16 vCPUs, summing to 1.9 min.", "PBEsol+U DFPT Γ-point phonons, permittivity and Born charges with their ground state (28 atoms, 32 k-points, further k-points of its own for the field's response, spin-polarised): 2.7 min on 16 vCPUs (AMD EPYC).", "PBEsol+U single point with Berry-phase polarisation, 5 runs (28 atoms, 3×3×3 k-mesh, spin-polarised): 42 to 82 s each on 4 vCPUs, summing to 5.2 min.", "Together these used 18 vCPU-hours."]}}